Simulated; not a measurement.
{"formula": "Cu2Ag3Au8", "space_group": "P2/m", "property": "relaxed structure and formation energy", "method": {"name": "r²SCAN", "program": "dft", "known_error": "On alloys and other crystals with few anions or none in our tests, it missed measured formation enthalpies by 0.05 eV per atom and volumes by 1.5% on average. Its competing phases and elements may have used any of our builds. Put on one zero, their energies agreed within 0.13 meV per atom in nine of ten, but about one magnetic run in fifty ended in another state."}, "notes": ["DFT took every step of the relaxation. No distortion of lower symmetry was looked for, except any that an order of spins or orbitals brings, so the crystal may be unstable against one.", "The values with spin–orbit coupling rest on a further run, with no atom moved. All the others leave it out.", "The hull is built from a list of measured and predicted phases of these elements, in the same method. Most of those were relaxed by a learned potential and then loosely by DFT, which in a few left the potential's cell as it was.", "In our tests the cohesive energies of 22 transition metals missed by 0.4 eV per atom on average, and a compound carries its elements' errors in proportion.", "The states at the Fermi level are averaged over about 0.1 eV.", "A label such as Ag1 counts that element's sites, in the structure's order.", "The formation energy is relative to fcc Cu, fcc Ag and fcc Au.", "Our list of phases has no other structure of this formula, so none was compared."], "caution": "Some of these results are doubtful; see the notes after them.", "values": {"formation_energy_eV_per_atom": -0.027, "energy_above_hull_meV_per_atom": 37, "cohesive_energy_eV_per_atom": 3.39, "band_gap_eV": 0.0, "states_at_fermi_level_per_eV_per_atom": 0.25, "unenhanced_sommerfeld_coefficient_mJ_per_K2_per_mol_of_atoms": 0.59, "density_g_per_cm3": 15.25, "volume_Å3_per_atom": 16.97, "magnetic_order": "none", "formation_energy_with_spin_orbit_eV_per_atom": -0.026, "band_gap_with_spin_orbit_eV": 0.0, "states_at_fermi_level_with_spin_orbit_per_eV_per_atom": 0.27, "dimensions_of_bonding": 3, "is_polar": false, "nearest_neighbours_Å": {"Cu–Cu": 2.5, "Cu–Au": 2.61, "Ag–Au": 2.84, "Ag–Ag": 2.87}, "neighbours": {"Cu": "1 Cu at 2.50 Å and 9 Au at 2.61 to 2.96 Å", "Ag1": "4 Ag at 2.87 Å and 8 Au (2 at 2.89, 4 at 2.94 and 2 at 2.97 Å) [cuboctahedron]", "Ag2": "9 Au at 2.84 to 3.01 Å and 3 Ag (2 at 2.87 and 1 at 2.91 Å) [cuboctahedron]", "Au1": "2 Cu at 2.62 and 2.72 Å, 6 Au at 2.83 to 2.98 Å and 3 Ag (1 at 2.97 and 2 at 3.01 Å)", "Au2": "1 Cu at 2.63 Å, 6 Au (1 at 2.86, 2 at 2.89 and 3 at 2.96 Å) and 5 Ag (3 at 2.89 and 2 at 2.92 Å) [cuboctahedron]", "Au3": "2 Cu at 2.64 Å, 6 Au at 2.86 to 3.20 Å and 4 Ag (1 at 2.86, 1 at 2.93 and 2 at 2.94 Å)", "Au4": "4 Cu (2 at 2.61 and 2 at 2.96 Å), 7 Au at 2.78 to 3.20 Å and 1 Ag at 2.84 Å"}, "shortest_distances_of_other_pairs_Å": {"Cu–Ag": 3.74}, "lowest_mixture_of_other_formulas": [{"formula": "AgAu3", "space_group": "Pm-3m", "share_of_atoms": 0.462, "formation_energy_eV_per_atom": -0.06, "structure_is_from": "the Materials Project"}, {"formula": "CuAgAu2", "space_group": "P4/mmm", "share_of_atoms": 0.41, "formation_energy_eV_per_atom": -0.069, "structure_is_from": "Alexandria"}, {"formula": "Cu4AgAu5", "space_group": "P4/mmm", "share_of_atoms": 0.128, "formation_energy_eV_per_atom": -0.061, "structure_is_from": "Alexandria"}], "energy_above_that_mixture_meV_per_atom": 37}, "structure": {"cell": {"a": 6.442, "b": 4.13, "c": 8.484, "beta": 102.25}, "sites": [["Cu", "2m", 0.3102, 0, 0.4263], ["Ag", "1a", 0, 0, 0], ["Ag", "2n", 0.2743, 0.5, 0.926], ["Au", "2m", 0.1031, 0, 0.6747], ["Au", "2m", 0.4459, 0, 0.1549], ["Au", "2n", 0.1607, 0.5, 0.2422], ["Au", "2n", 0.3787, 0.5, 0.6175]], "relaxed_in": "r²SCAN", "before_relaxation": {"source": "a calculated one from the Alexandria database", "space_group": "P2/m", "cell": {"a": 7.382, "b": 4.273, "c": 8.555, "beta": 115.23}, "sites": [["Cu", "2m", 0.2443, 0, 0.4759], ["Ag", "1a", 0, 0, 0], ["Ag", "2n", 0.2949, 0.5, 0.9966], ["Au", "2m", 0.1351, 0, 0.7355], ["Au", "2m", 0.3995, 0, 0.254], ["Au", "2n", 0.1365, 0.5, 0.2671], ["Au", "2n", 0.337, 0.5, 0.673]]}}, "notes_on_the_results": {"notes": ["The crystal's relaxation moved far from the starting structure.", "Started from a learned potential's guess instead, DFT relaxes the crystal into another form, which isn't clearly lower.", "No lower state came from starting with parallel spins."]}, "run_times": {"relaxation_and_ground_state": ["The learned potential PET-MAD, first guess at the structure, which DFT may not use (13 atoms): 11 s on 4 vCPUs (Intel Xeon).", "r²SCAN single point, 4 runs (13 atoms): from 29 s to 49 s (both of those: 48 k-points, spin-polarised) on 4 vCPUs (Intel Xeon), summing to 2.7 min.", "r²SCAN single point, 5 runs (13 atoms): from 17 s (144 k-points, spin-polarised, light settings) to 30 s (384 k-points) on 16 vCPUs (Intel Xeon), summing to 1.9 min.", "r²SCAN relaxation, 6 runs (13 atoms): from 11 s (72 k-points, 4 steps) to 47 s (60 k-points, 14 steps) on 16 vCPUs (Intel Xeon), summing to 2.9 min.", "r²SCAN single point with band energies (13 atoms, 200 k-points, bands at 276 k-points): 49 s on 16 vCPUs (Intel Xeon).", "r²SCAN single point with density of states (13 atoms, 80 k-points, 640-point k-mesh for the density of states): 24 s on 16 vCPUs (Intel Xeon).", "r²SCAN+SOC single point with density of states (13 atoms, 80 k-points, 640-point k-mesh for the density of states): 75 s on 16 vCPUs (Intel Xeon).", "Together these used 2.1 vCPU-hours."]}}